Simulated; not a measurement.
{"formula": "MgGa2Al6", "space_group": "C2/m", "property": "relaxed structure and formation energy", "method": {"name": "r²SCAN", "program": "dft", "known_error": "On alloys and other crystals with few anions or none in our tests, it missed measured formation enthalpies by 0.05 eV per atom and volumes by 1.5% on average. Its competing phases and elements may have used any of our builds. Put on one zero, their energies agreed within 0.13 meV per atom in nine of ten, but about one magnetic run in fifty ended in another state."}, "notes": ["A learned potential took the relaxation's first steps, and DFT finished it. No distortion of lower symmetry was looked for, except any that an order of spins or orbitals brings, so the crystal may be unstable against one.", "The hull is built from a list of measured and predicted phases of these elements, in the same method. Most of those were relaxed by a learned potential and then loosely by DFT, which in a few left the potential's cell as it was.", "The states at the Fermi level are averaged over about 0.1 eV.", "A label such as Al1 counts that element's sites, in the structure's order.", "The formation energy is relative to hcp Mg, α-Ga and fcc Al.", "Our list of phases has no other structure of this formula, so none was compared."], "structure": {"cell": {"a": 12.369, "b": 4.033, "c": 6.378, "beta": 109.34}, "sites": [["Mg", "2a", 0, 0, 0], ["Ga", "4i", 0.4422, 0, 0.6685], ["Al", "4i", 0.1123, 0, 0.6587], ["Al", "4i", 0.2263, 0, 0.3347], ["Al", "4i", 0.3277, 0, 0.9992]], "relaxed_in": "r²SCAN", "before_relaxation": {"source": "a calculated one from the Alexandria database", "space_group": "C2/m", "cell": {"a": 12.58, "b": 4.125, "c": 6.364, "beta": 109.2}, "sites": [["Mg", "2a", 0, 0, 0], ["Ga", "4i", 0.4426, 0, 0.6684], ["Al", "4i", 0.1143, 0, 0.6593], ["Al", "4i", 0.2266, 0, 0.3335], ["Al", "4i", 0.3288, 0, 0.9992]]}}, "values": {"formation_energy_eV_per_atom": 0.03, "energy_above_hull_meV_per_atom": 79, "cohesive_energy_eV_per_atom": 3.19, "band_gap_eV": 0.0, "states_at_fermi_level_per_eV_per_atom": 0.35, "unenhanced_sommerfeld_coefficient_mJ_per_K2_per_mol_of_atoms": 0.83, "density_g_per_cm3": 3.6, "volume_Å3_per_atom": 16.68, "magnetic_order": "none", "dimensions_of_bonding": 3, "is_polar": false, "nearest_neighbours_Å": {"Al–Al": 2.79, "Ga–Al": 2.81, "Mg–Ga": 2.84}, "neighbours": {"Mg": "4 Ga at 2.84 Å and 8 Al (2 at 2.90, 4 at 2.93 and 2 at 2.94 Å) [cuboctahedron]", "Ga": "9 Al at 2.81 to 2.93 Å, 2 Mg at 2.84 Å and 1 Ga at 2.95 Å [cuboctahedron]", "Al1": "4 Ga (2 at 2.82 and 2 at 2.93 Å), 7 Al at 2.83 to 2.88 Å and 1 Mg at 2.94 Å [cuboctahedron]", "Al2": "3 Ga (1 at 2.81 and 2 at 2.90 Å), 8 Al at 2.82 to 2.86 Å and 1 Mg at 2.90 Å [cuboctahedron]", "Al3": "8 Al at 2.79 to 2.88 Å, 2 Ga at 2.90 and 2.93 Å and 2 Mg at 2.93 Å [cuboctahedron]"}, "lowest_mixture_of_other_formulas": [{"formula": "Al", "share_of_atoms": 0.667}, {"formula": "MgGa2", "space_group": "P6_3/mmc", "share_of_atoms": 0.333, "formation_energy_eV_per_atom": -0.149, "structure_is_from": "the Materials Project"}], "energy_above_that_mixture_meV_per_atom": 79}, "notes_on_the_results": {"notes": ["No moments survive from a start with parallel spins."]}, "run_times": {"relaxation_and_ground_state": ["The learned potential PET-MAD, first guess at the structure, which DFT may not use (9 atoms): 14 s on 4 vCPUs (AMD EPYC).", "r²SCAN single point, 2 runs (9 atoms): 9 s (225 k-points, light settings) and 11 s (72 k-points, spin-polarised) on 4 vCPUs (AMD EPYC).", "r²SCAN single point, 2 runs (9 atoms): 7 s (225 k-points, spin-polarised, light settings) and 12 s (648 k-points) on 16 vCPUs (AMD EPYC).", "r²SCAN relaxation, 2 runs (9 atoms): 14 s (270 k-points, 12 steps) and 17 s (648 k-points, 9 steps) on 16 vCPUs (AMD EPYC).", "r²SCAN single point with band energies (9 atoms, 360 k-points, bands at 463 k-points): 11 s on 16 vCPUs (AMD EPYC).", "Together these used 19 vCPU-minutes."]}}